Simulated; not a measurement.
{"formula": "Fe6O5F7", "space_group": "C2", "property": "electric field gradients and quadrupole couplings", "method": {"name": "r²SCAN+U (U = 2.5 eV on Fe)", "program": "dft", "known_error": "In our tests on 74 crystals, none a known magnet or with a U, 83 quadrupole couplings lay typically 10% from the measured ones, but small ones can be far off, and in four salts with nearly degenerate d orbitals Fe's Mössbauer splittings were mostly 1.6 to 3 times too large."}, "notes": ["The gradients are for atoms at rest. Vzz is the tensor's principal value of largest size. A coupling is the size of eQVzz/h, for the isotope's tabulated quadrupole moment Q (Stone, IAEA, INDC(NDS)-0833, 2021). A site's number counts its element's sites in the structure's order.", "The gradients are those of the magnetic state, whose order, uneven filling of the orbitals or slight distortion can give a site a gradient or an asymmetry that the structure's symmetry forbids. Where it makes a site's atoms differ, the largest is given. An NQR line leaves out the hyperfine field of that order, which would split it.", "The remaining notes are on the crystal's structure and ground state.", "In our tests on five chlorides and bromides, the gap in r²SCAN with a U was up to 1.5 eV too narrow. We have tested no fluoride, whose gap may be several eV too narrow.", "r²SCAN+U can choose the wrong magnetic order, or give one to a crystal that really has none."], "caution": "Some of these results are doubtful; see the notes after them.", "values": {"sites": {"Fe1": {"Vzz_1e21_V_per_m2": -9.39, "asymmetry": 0.98}, "Fe2": {"Vzz_1e21_V_per_m2": 7.71, "asymmetry": 0.5}, "Fe3": {"Vzz_1e21_V_per_m2": -8.75, "asymmetry": 0.89}, "Fe4": {"Vzz_1e21_V_per_m2": 7.02, "asymmetry": 0.82}, "O1": {"Vzz_1e21_V_per_m2": -6.13, "asymmetry": 0.63, "Vzz_axis": "at 90° to its shortest bond (to Fe)", "isotope": "17O", "quadrupole_coupling_size_MHz": 3.79, "highest_NQR_line_MHz": 1.07}, "O2": {"Vzz_1e21_V_per_m2": -5.35, "asymmetry": 0.18, "Vzz_axis": "at 89° to its shortest bond (to Fe)", "isotope": "17O", "quadrupole_coupling_size_MHz": 3.31, "highest_NQR_line_MHz": 0.986}, "O3": {"Vzz_1e21_V_per_m2": -3.95, "asymmetry": 0.23, "Vzz_axis": "along b", "isotope": "17O", "quadrupole_coupling_size_MHz": 2.45, "highest_NQR_line_MHz": 0.726}, "F1": {"Vzz_1e21_V_per_m2": -8.19, "asymmetry": 0.47}, "F2": {"Vzz_1e21_V_per_m2": -8.04, "asymmetry": 0.99}, "F3": {"Vzz_1e21_V_per_m2": -7.98, "asymmetry": 0.99}, "F4": {"Vzz_1e21_V_per_m2": -7.68, "asymmetry": 0.57}}}, "structure": {"cell": {"a": 6.475, "b": 6.797, "c": 9.166, "beta": 90.49}, "sites": [["Fe", "2a", 0, 0, 0], ["Fe", "2b", 0, 0.5337, 0.5], ["Fe", "4c", 0.0122, 0.0385, 0.6548], ["Fe", "4c", 0.0347, 0.544, 0.1591], ["O", "2a", 0, 0.7243, 0], ["O", "4c", 0.1808, 0.034, 0.8352], ["O", "4c", 0.1994, 0.0374, 0.4964], ["F", "2a", 0, 0.3348, 0], ["F", "4c", 0.0078, 0.3348, 0.3156], ["F", "4c", 0.0069, 0.7384, 0.3193], ["F", "4c", 0.2138, 0.0288, 0.1651]], "relaxed_in": "r²SCAN+U (U = 2.5 eV on Fe)", "starting_structure": "a calculated one from the Materials Project"}, "ground_state": {"method": "r²SCAN+U", "program": "dft", "energy_above_hull_meV_per_atom": 34, "magnetic_order": "ferrimagnetic"}, "notes_on_the_results": {"notes": ["By Löwdin's projections, O1's p orbital along the axis of Vzz holds 1.81 electrons, and the two across it 1.68 each on average; O2's p orbital along the axis of Vzz holds 1.80 electrons, and the two across it 1.69 each on average; O3's p orbital along the axis of Vzz holds 1.79 electrons, and the two across it 1.70 each on average. These counts move charge from anions to cations, so they compare only between sites with like neighbours, and to about 0.03 electron. In our tests an imbalance of under 0.2 electron followed the gradient poorly.", "Where the asymmetry is near 1, Vzz's sign and axis say little.", "The remaining notes are on the crystal's structure and ground state.", "The electrons with a U may settle in several states, and this is the lowest that a search found in this cell."]}, "run_times": {"this_property": ["r²SCAN+U single point with electric field gradients (18 atoms, 192 k-points, spin-polarised): 54 s on 16 vCPUs (AMD EPYC).", "r²SCAN+U single point (18 atoms, 192 k-points, spin-polarised): 63 s on 16 vCPUs (AMD EPYC).", "Together these used 31 vCPU-minutes."]}}